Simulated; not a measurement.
{"formula": "HfTaC2", "space_group": "P4/mmm", "property": "surface energy and work function", "of": {"face": "(1 0 0)", "termination": "half a plane of HfC, with TaC at 1.61 Å beneath it as cut"}, "method": {"name": "r²SCAN on a slab", "program": "dft", "known_error": "In our r²SCAN tests, work functions were 0.2 eV too low on average and up to 0.7 (37 faces of 16 crystals), and five elements' mean surface energies within 21% of measurement; compounds' are untested."}, "notes": ["The surface stress is rough: in our test on one face of a metal, it went from 0.8 to 1.9 N/m with the mesh and the thickness.", "The cut leaves half of one plane on each side, and a face that ends in a whole plane can have very different values.", "The slab is bare and stoichiometric. A learned potential (PET-OMat) chose its cut and starting positions, from which r²SCAN relaxed it. A reconstruction may have been missed, and no other thickness was tried.", "The values leave out spin–orbit coupling."], "values": {"surface_energy_J_per_m2": 2.58, "work_function_eV": 2.83, "tensile_surface_stress_averaged_over_directions_N_per_m": 1.6, "outer_atoms_move_out_from_slab_middle_A": {"Hf": -0.16, "C": -0.2}}, "structure": {"cell": {"a": 3.216, "c": 4.529}, "sites": [["Hf", "1a", 0, 0, 0], ["Ta", "1d", 0.5, 0.5, 0.5], ["C", "1b", 0, 0, 0.5], ["C", "1c", 0.5, 0.5, 0]], "relaxed_in": "r²SCAN", "starting_structure": "a calculated one from the Open Quantum Materials Database", "slab": {"atoms": 40, "thickness_A": 16.1, "surface_cell": {"a": 4.53, "b": 6.43, "gamma": 90.0}}}, "ground_state": {"method": "r²SCAN", "program": "dft", "energy_above_hull_meV_per_atom": 27, "magnetic_order": "none"}, "notes_on_the_results": {"notes": ["The cut breaks 27.5 Hf–Ta (3.21 Å), 13.7 Hf–C (2.27 Å), 13.7 Hf–Hf (3.22 Å), 13.7 Ta–C (2.27 Å) and 6.9 Ta–Ta (3.22 Å) bonds per nm², for the two new faces together.", "Another cut of this face gives 2.65 J/m².", "The remaining notes are on the crystal's structure and ground state.", "The crystal lies 27 meV per atom above another structure of this formula, one from the Materials Project in space group R-3m."]}, "run_times": {"this_property": ["The learned potential PET-OMat, first guess at the structure, which DFT may not use (4 atoms): 7 s on 4 vCPUs (Intel Xeon).", "The learned potential PET-OMat, screening and relaxations of candidate slabs, 3 runs (at most 112 atoms): from 23 s (1 face) to 76 s (13 faces) on 16 vCPUs (Intel Xeon), summing to 2.1 min.", "r²SCAN relaxation in a fixed cell, 4 runs (cell with vacuum): from 13 s (12 atoms, 144 k-points, 5 steps) to 41 s (40 atoms, 48 k-points, 5 steps) on 16 vCPUs (AMD EPYC), summing to 1.9 min.", "r²SCAN single point, 4 runs: from 12 s (8 atoms, 2,268 k-points) to 45 s (40 atoms, 108 k-points, cell with vacuum) on 16 vCPUs (AMD EPYC), summing to 2.2 min.", "r²SCAN single point, 3 runs: from 14 s (4 atoms, 4,335 k-points) to 38 s (4 atoms, 4,176 k-points) on 4 vCPUs (AMD EPYC), summing to 83 s.", "Together these used 1.8 vCPU-hours.", "These runs were for 4 cuts of its faces together."]}}